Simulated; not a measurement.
{"formula": "Rb2PrGdO4", "space_group": "P-3m1", "property": "refractive index and optical absorption", "method": {"name": "r²SCAN by independent particles, moved to HSE06's gap, without excitons, local fields, phonons or spin–orbit coupling", "program": "our DFT code", "known_error": "We have no test on magnets or with 4f electrons held in the core, and in our tests on 54 other crystals with direct gaps over 1.2 eV, it missed the refractive index measured below the gap by 3% on average."}, "notes": ["In a magnet one shift for all transitions is crude, and those within an ion's own shell, which colour many such crystals, are missing. The 4f electrons of Pr are held in the core, so every transition from or to them is missing, and the real crystal can absorb light below these onsets. r²SCAN misplaces the f levels of Gd, so the transitions from or to them are unreliable.", "Spin–orbit coupling, which is left out, may lower the onsets.", "The remaining notes are on the crystal's structure and ground state.", "Pr is calculated as trivalent, with its 4f electrons held in the core, so their moment and levels are left out. Its PAW file is pslibrary's, regenerated with an added f projector that was set by agreement with VASP.", "Pr's filled 4f level can really lie above the anions' bands, and narrow the gap greatly.", "The gap in r²SCAN is usually too narrow, unless a real 4f level lies inside it.", "r²SCAN can choose the wrong magnetic order, or give one to a crystal that really has none."], "structure": {"cell": {"a": 3.61, "c": 13.104}, "sites": [["Rb", "2d", "1/3", "2/3", 0.2536], ["Pr", "1a", 0, 0, 0], ["Gd", "1b", 0, 0, 0.5], ["O", "2d", "1/3", "2/3", 0.5868], ["O", "2d", "1/3", "2/3", 0.9054]], "relaxed_in": "r²SCAN", "starting_structure": "a calculated one from the Open Quantum Materials Database"}, "values": {"refractive_index_at_long_wavelengths": 1.86, "electronic_permittivity": 3.47, "refractive_index_at_589_nm": 1.9, "refractive_index_at_589_nm_by_polarisation": {"across c": 1.92, "along c": 1.84}, "birefringence_at_long_wavelengths": 0.075, "birefringence_at_589_nm": 0.082, "abbe_number": 36, "onset_of_direct_absorption_at_1_per_μm_eV": 5.1, "onset_above_band_gap_eV": 0.21, "onset_of_direct_absorption_at_10_per_μm_eV": 5.39, "direct_absorption_at_589_nm_per_μm": 0, "efficiency_of_an_ideal_solar_cell_0.5_μm_thick_by_direct_absorption_percent": 0.0}, "ground_state": {"method": "r²SCAN", "program": "our DFT code", "energy_above_hull_meV_per_atom": 9, "magnetic_order_without_the_4f_moments_of_Pr": "antiferromagnetic"}, "notes_on_the_results": {"notes": ["Every transition is moved up by 1.07 eV, which makes the least direct gap 4.91 eV, as in HSE06. The band gap in HSE06 is 4.88 eV, and without phonons nothing is absorbed between the two.", "The transition across r²SCAN's least direct gap is weak: its Kane energy 2|p|²/m is 0.10 eV, as a mean over polarisations (0.15 across c and 0.00 along c). The first transition at that point whose mean Kane energy is 1 eV or more lies 0.57 eV higher.", "The polarisations' onsets lie close together: their spread, from where one reaches 1 per μm to where all do, is 0.07 eV.", "Up to 12 eV, the mean ε₂, smoothed by 0.1 eV, has peaks of 2.6 at 6.3 eV, 3.2 at 7.5 eV, 4.3 at 10.0 eV and 3.5 at 11.2 eV.", "The onsets share the error of HSE06's gap. In our tests on crystals other than halides to which it gave 4 to 6 eV, HSE06 missed 14 measured band gaps by 0.4 eV on average, nearly always too narrow, and 28 edges of absorption by as much, either way."]}, "run_times": {"this_property": ["Our DFT code, HSE06 single point with band energies (16 atoms, 15 k-points, bands at 5 k-points, spin-polarised): 1.9 min on 16 vCPUs (AMD EPYC).", "Our DFT code, r²SCAN single point with independent-particle optics (16 atoms, 144 k-points, 164 bands, k·p interpolation between the k-points, spin-polarised): 1.9 min on 16 vCPUs (Intel Xeon).", "Our DFT code, r²SCAN single point with independent-particle optics (16 atoms, 144 k-points, 1 k-point for the optics, 66 empty bands, spin-polarised): 80 s on 16 vCPUs (Intel Xeon).", "Together these used 81 vCPU-minutes."]}}